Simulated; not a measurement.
{"formula": "C9H20Cl2O4Ti", "space_group": "P-1", "property": "relaxed structure and formation energy", "method": {"name": "r²SCAN+rVV10", "program": "dft", "known_error": "On molecular and organic crystals with hydrogen in our tests, none with a Hubbard U, it put 14 formation energies 0.1 eV per atom below their measured enthalpies, and made volumes 5% too small, on average. Its competing phases and elements may have used any of our builds. Put on one zero, their energies agreed within 0.13 meV per atom in nine of ten, but about one magnetic run in fifty ended in another state."}, "notes": ["The hull is built from a list of measured and predicted phases of these elements, in the same method. Most of those were relaxed by a learned potential and then loosely by DFT, which in a few left the potential's cell as it was.", "In our tests the cohesive energies of 22 transition metals missed by 0.4 eV per atom on average, and a compound carries its elements' errors in proportion.", "The formation energy leaves out zero-point energy, which matters with so much hydrogen.", "The cohesive energy is relative to free atoms, and not to free molecules.", "An organic compound can lie far above the hull and still keep, since its bonds change only over high barriers.", "The groups are judged by their atoms' distances, and leave out bonds to metals.", "A label such as H1 counts that element's sites, in the structure's order.", "Our list of phases has no other structure of this formula, so none was compared.", "In a crystal of molecules, the gap in r²SCAN+rVV10 was typically 35 to 45% narrower than by G₀W₀ in our tests."], "values": {"formation_energy_eV_per_atom": -0.569, "energy_above_hull_meV_per_atom": 107, "cohesive_energy_eV_per_atom": 4.32, "band_gap_eV": 2.97, "gap_is_direct": true, "least_direct_gap_eV": 2.97, "density_g_per_cm3": 1.55, "volume_Å3_per_atom": 9.28, "magnetic_order": "none", "covalent_groups_of_non_metals_per_formula_unit": {"C5H10O3": 1, "C4H10O": 1}, "dimensions_of_bonding": 0, "is_polar": false, "nearest_neighbours_Å": {"H–O": 1.0, "H–C": 1.09, "C–O": 1.41, "C–C": 1.51, "Ti–O": 1.77, "Ti–Cl": 2.32}, "neighbours": {"Ti": "4 O at 1.77 to 2.14 Å and 2 Cl at 2.32 and 2.33 Å [TiO₄Cl₂ octahedron, uneven bonds, angles 77 to 102°]", "H1, H2, H3, H4, H5, H6, H7, H9, H10, H11, H12, H13, H14, H15, H16, H17, H18, H19 and H20": "1 C at 1.09 to 1.10 Å", "H8": "1 O at 1.00 Å, facing 1 O at 1.60 Å (O–H···O 166°)", "C1, C4, C6, C7 and C9": "2 H at 1.09 to 1.10 Å (108 to 109° apart), 1 O at 1.41 to 1.44 Å and 1 C at 1.51 to 1.53 Å (O–C–C 108 to 114°)", "C2": "4 C (1 at 1.52 and 3 at 1.53 Å)", "C3, C5 and C8": "3 H at 1.09 Å and 1 C at 1.51 to 1.53 Å", "O1": "1 C at 1.43 Å and 2 Ti at 1.98 and 2.06 Å", "O2": "1 H at 1.00 Å, 1 C at 1.44 Å and 1 Ti at 2.14 Å (C–O–Ti 127°)", "O3": "1 C at 1.41 Å and 1 Ti at 1.77 Å (C–O–Ti 138°)", "O4": "2 C at 1.43 Å (113° apart)", "Cl1 and Cl2": "1 Ti at 2.32 to 2.33 Å"}, "shortest_distances_of_other_pairs_Å": {"Ti–Ti": 3.15}, "lowest_mixture_of_other_formulas": [{"formula": "CH4", "space_group": "I-43m", "share_of_atoms": 0.486, "formation_energy_eV_per_atom": -0.258, "structure_is_from": "the Materials Project"}, {"formula": "TiCl4·5H2O", "space_group": "C2/c", "share_of_atoms": 0.185, "formation_energy_eV_per_atom": -1.317, "structure_is_by_analogy": true}, {"formula": "C", "share_of_atoms": 0.153}, {"formula": "TiCl4·8H2O", "space_group": "C2/c", "share_of_atoms": 0.134, "formation_energy_eV_per_atom": -1.243, "structure_is_by_analogy": true}, {"formula": "TiO2", "space_group": "Pbcn", "share_of_atoms": 0.042, "formation_energy_eV_per_atom": -3.38, "structure_is_from": "the Materials Project"}], "energy_above_that_mixture_meV_per_atom": 107}, "structure": {"cell": {"a": 7.694, "b": 9.483, "c": 10.407, "alpha": 71.59, "beta": 81.88, "gamma": 68.04}, "sites": [["Ti", "2i", 0.0789, 0.1215, 0.3911], ["H", "2i", 0.0744, 0.7156, 0.3736], ["H", "2i", 0.082, 0.1267, 0.9186], ["H", "2i", 0.0697, 0.6298, 0.9641], ["H", "2i", 0.1203, 0.8868, 0.8835], ["H", "2i", 0.1395, 0.8639, 0.2435], ["H", "2i", 0.1242, 0.2843, 0.7887], ["H", "2i", 0.1478, 0.4724, 0.1137], ["H", "2i", 0.2492, 0.7061, 0.7461], ["H", "2i", 0.2517, 0.3809, 0.9039], ["H", "2i", 0.2646, 0.6103, 0.0505], ["H", "2i", 0.2759, 0.2444, 0.5809], ["H", "2i", 0.3142, 0.1117, 0.8633], ["H", "2i", 0.3548, 0.85, 0.8174], ["H", "2i", 0.3371, 0.4968, 0.4527], ["H", "2i", 0.3555, 0.3783, 0.3467], ["H", "2i", 0.3752, 0.6451, 0.2128], ["H", "2i", 0.4411, 0.0481, 0.6383], ["H", "2i", 0.4439, 0.3501, 0.9986], ["H", "2i", 0.4215, 0.3999, 0.698], ["H", "2i", 0.4492, 0.6588, 0.5587], ["C", "2i", 0.042, 0.8434, 0.3285], ["C", "2i", 0.1583, 0.0807, 0.7222], ["C", "2i", 0.1703, 0.1554, 0.8296], ["C", "2i", 0.2069, 0.9039, 0.7907], ["C", "2i", 0.1936, 0.5451, 0.0214], ["C", "2i", 0.2965, 0.1177, 0.607], ["C", "2i", 0.3242, 0.4409, 0.9392], ["C", "2i", 0.4312, 0.434, 0.3839], ["C", "2i", 0.4947, 0.5479, 0.2676], ["O", "2i", 0.0728, 0.9052, 0.4288], ["O", "2i", 0.1757, 0.8215, 0.7066], ["O", "2i", 0.2688, 0.0869, 0.4894], ["O", "2i", 0.394, 0.5376, 0.8243], ["Cl", "2i", 0.0324, 0.6049, 0.6424], ["Cl", "2i", 0.2453, 0.111, 0.1885]], "relaxed_in": "r²SCAN+rVV10", "before_relaxation": {"source": "a measured one from the Crystallography Open Database", "space_group": "P-1", "cell": {"a": 7.962, "b": 9.638, "c": 10.578, "alpha": 71.35, "beta": 82.02, "gamma": 66.76}, "sites": [["Ti", "2i", 0.0809, 0.1152, 0.3919], ["H", "2i", 0.0616, 0.7263, 0.3763], ["H", "2i", 0.0924, 0.1323, 0.8981], ["H", "2i", 0.0939, 0.6143, 0.9687], ["H", "2i", 0.1216, 0.8934, 0.8709], ["H", "2i", 0.1236, 0.851, 0.26], ["H", "2i", 0.1371, 0.2672, 0.7813], ["H", "2i", 0.1635, 0.4684, 0.0999], ["H", "2i", 0.221, 0.736, 0.737], ["H", "2i", 0.2584, 0.3858, 0.9041], ["H", "2i", 0.2672, 0.5891, 0.0464], ["H", "2i", 0.2897, 0.2137, 0.5832], ["H", "2i", 0.2997, 0.1079, 0.8522], ["H", "2i", 0.3288, 0.8514, 0.8178], ["H", "2i", 0.3508, 0.4926, 0.439], ["H", "2i", 0.3657, 0.3936, 0.3391], ["H", "2i", 0.391, 0.6401, 0.2203], ["H", "2i", 0.4221, 0.0328, 0.6382], ["H", "2i", 0.4306, 0.3504, 0.9889], ["H", "2i", 0.4318, 0.409, 0.6945], ["H", "2i", 0.4624, 0.6497, 0.5732], ["C", "2i", 0.0366, 0.8402, 0.3356], ["C", "2i", 0.1586, 0.0771, 0.7178], ["C", "2i", 0.1733, 0.153, 0.8218], ["C", "2i", 0.1997, 0.903, 0.7896], ["C", "2i", 0.2018, 0.5355, 0.02], ["C", "2i", 0.2972, 0.1035, 0.6059], ["C", "2i", 0.3258, 0.4353, 0.9356], ["C", "2i", 0.4321, 0.4367, 0.3778], ["C", "2i", 0.497, 0.5498, 0.2677], ["O", "2i", 0.0685, 0.9028, 0.4339], ["O", "2i", 0.1683, 0.8218, 0.7068], ["O", "2i", 0.2665, 0.0744, 0.489], ["O", "2i", 0.3903, 0.534, 0.8232], ["Cl", "2i", 0.0205, 0.6128, 0.6474], ["Cl", "2i", 0.2436, 0.0956, 0.1946]]}}, "measured": ["Measured at 150 K: a = 7.962 Å, b = 9.638 Å, c = 10.578 Å, α = 71.35°, β = 82.02° and γ = 66.76° (Nielson et al., Acta Crystallographica E, 2013; COD 2238875). The relaxed volume is 5.5% smaller. In the measured cell, the relaxed fractional coordinates put every atom but H within 0.15 Å of its measured place, and every H within 0.29 Å. A measured place of H is often rough, above all where it was found with X-rays, which hardly see H and put it too near the atom that it is bonded to."], "notes_on_the_results": {"notes": ["DFT reaches this structure both by itself and after a learned potential has taken the relaxation's first steps. No distortion of lower symmetry was looked for, except any that an order of spins or orbitals brings, so the crystal may be unstable against one.", "Its volume ends 5% smaller than in the measured structure from which it began. The calculation leaves out thermal and zero-point expansion.", "Through its 4 O and 2 Cl, Ti shares an edge with 1 Ti. That count leaves out C.", "The strongest bonds, judged by their lengths, form separate Ti₂H₂₀C₁₀O₆Cl₄ and C₄H₁₀O groups, and the shortest contact between those is H–O at 1.60 Å. Between atoms other than H it is O–O at 2.59 Å.", "The formation energy is relative to ω-Ti (lower in r²SCAN+rVV10 than its usual form), H₂ molecules, graphite, O₂ molecules and Cl₂ molecules.", "The TiO₂ in the mixture lies 9 meV per atom below its usual form, which is in space group P4_2/mnm (COD 9001681).", "No moments survive from a start with parallel spins.", "The band gap is direct, at the zone-boundary point k = (0, 0, 0.5). The conduction bands are as low at the zone-boundary point k = (0.5, 0, 0.5), to within 0.01 eV. Here k is in the reciprocal axes of the conventional cell."]}, "run_times": {"relaxation_and_ground_state": ["The learned potential PET-MAD, first guess at the structure, which DFT may not use (72 atoms): 80 s on 4 vCPUs (AMD EPYC).", "r²SCAN+rVV10 single point, 2 runs (72 atoms, 18 k-points, spin-polarised): 16 to 18 s each on 16 vCPUs.", "r²SCAN+rVV10 relaxation, 3 runs (72 atoms): from 16 s (12 k-points, 9 steps) to 38 s (18 k-points, 12 steps) on 16 vCPUs (AMD EPYC), summing to 84 s.", "r²SCAN+rVV10 single point with band energies, 2 runs (72 atoms, 18 k-points): 21 s (bands at 37 k-points) and 27 s (bands at 66 k-points) on 16 vCPUs (AMD EPYC).", "Together these used 50 vCPU-minutes."]}}